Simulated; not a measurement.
{"formula": "K2PbO3", "space_group": "P6_3/mcm", "property": "lattice thermal conductivity", "of": {"temperature_K": 300}, "method": {"name": "the phonons' Boltzmann equation with three-phonon, four-phonon and isotope scattering, and wave-like tunnelling between branches, on forces from r²SCAN", "program": "The DFT code, phono3py 4.13 and FourPhonon 1.3, with our own scripts for the force constants", "known_error": "In our test of r²SCAN near 300 K on 44 crystals that are bonded in three dimensions, it lay typically 13% above single crystals' measured values and 50% above polycrystals', and one in ten was off by a factor of 2."}, "notes": ["The conductivity is a mean over directions, for the perfect lattice as it is at 0 K, whether or not that survives to this temperature.", "The force constants were fitted to the forces in 46 randomly displaced supercells, with Born charges found by perturbation theory with r²SCAN.", "The strongest bonds set the cubic forces' share, which says little of a loosely held atom.", "The carriers' medians are weighted by the heat that each mode carries, and that of the free path needn't be the product of the other two. These medians follow whichever modes still carry the heat, so more scattering can raise them.", "Branches are counted from the lowest at each wavevector.", "The phonons' mesh has 243 wavevectors, and a listed mode's share of the heat is that of all its equivalent wavevectors together. The modes nearest Γ also stand for the longer waves that the mesh misses, so their shares, and those of the lowest frequencies, depend on the mesh.", "Tunnelling between branches is in the conductivity, and is left out of the shares of the heat and of the medians.", "An element's sites are numbered in the order in which the structure lists them.", "Wavevectors q are in the reciprocal axes of the conventional cell.", "The vibrations are calculated without spin–orbit coupling, which can shift them with such heavy atoms.", "The remaining notes are on the crystal's structure and ground state.", "The measured crystal that matches it was made under high pressure, and may be only metastable at normal pressure.", "The gap in r²SCAN is typically 20 to 30% too narrow, by our tests."], "caution": "The crystal's structure or ground state is in some doubt; see the notes after the results.", "structure": {"cell": {"a": 6.014, "c": 12.405}, "sites": [["K", "2b", 0, 0, 0], ["K", "6g", 0.3113, 0, 0.25], ["Pb", "4d", "1/3", "2/3", 0], ["O", "12k", 0.3867, 0, 0.6001]], "relaxed_in": "r²SCAN", "starting_structure": "a measured one from the Crystallography Open Database"}, "values": {"conductivity_W_per_m_K": 3.6, "conductivity_by_axis_W_per_m_K": {"a": 4.2, "b": 4.2, "c": 2.5}, "isotopically_pure_conductivity_W_per_m_K": 3.6, "conductivity_in_100_nm_grains_W_per_m_K": 2.6, "conductivity_by_axis_within_one_100_nm_grain_W_per_m_K": {"a": 2.9, "b": 2.9, "c": 1.8}, "frequency_below_which_heat_is_carried_in_100_nm_grains_cm-1": {"50%": 61, "90%": 161}, "percent_of_heat_by_the_lowest_three_branches_in_100_nm_grains": 45, "lattice_thermal_diffusivity_mm2_per_s": 1.6, "isochoric_heat_capacity_MJ_per_m3_K": 2.24, "heat_carriers": {"median_free_path_nm": 29, "median_speed_km_per_s": 2.6, "median_lifetime_ps": 10, "percent_of_heat_capacity_that_carries_half_the_heat": 0.86}, "frequency_below_which_heat_is_carried_cm-1": {"50%": 48, "90%": 136}, "percent_of_heat_by_frequency_cm-1": {"0 to 25": 9, "25 to 50": 43, "50 to 75": 26, "75 to 100": 7, "100 to 125": 4, "125 to 150": 4, "150 to 175": 1, "175 to 200": 1, "200 to 225": 1, "over 225": 5}, "percent_of_heat_by_branch": {"1": 11, "2": 29, "3": 14, "4": 11, "5": 13, "6": 2, "7 to 72": 19}, "modes_that_carry_the_most_heat": [{"branch": 3, "at": "q = (1/9, 0, 0)", "equivalent_wavevectors": 6, "frequency_cm-1": 35, "speed_km_per_s": 4.8, "lifetime_ps": 35, "percent_of_heat": 9.8}, {"branch": 2, "at": "q = (1/9, 0, 1/3)", "equivalent_wavevectors": 12, "frequency_cm-1": 33, "speed_km_per_s": 2.9, "lifetime_ps": 37, "percent_of_heat": 8.3}, {"branch": 2, "at": "q = (1/9, 0, 0)", "equivalent_wavevectors": 6, "frequency_cm-1": 19, "speed_km_per_s": 2.7, "lifetime_ps": 73, "percent_of_heat": 6.6}, {"branch": 5, "at": "q = (1/9, 0, 1/3)", "equivalent_wavevectors": 12, "frequency_cm-1": 45, "speed_km_per_s": 3.5, "lifetime_ps": 9.2, "percent_of_heat": 3.1}, {"branch": 5, "at": "q = (0, 0, 1/3)", "equivalent_wavevectors": 2, "frequency_cm-1": 40, "speed_km_per_s": 4.1, "lifetime_ps": 27, "percent_of_heat": 3.0}, {"branch": 4, "at": "q = (1/9, 1/9, 0)", "equivalent_wavevectors": 6, "frequency_cm-1": 59, "speed_km_per_s": 4.5, "lifetime_ps": 14, "percent_of_heat": 2.8}, {"branch": 2, "at": "q = (1/9, 1/9, 1/3)", "equivalent_wavevectors": 12, "frequency_cm-1": 41, "speed_km_per_s": 2.9, "lifetime_ps": 15, "percent_of_heat": 2.5}, {"branch": 1, "at": "q = (1/9, 0, 1/3)", "equivalent_wavevectors": 12, "frequency_cm-1": 26, "speed_km_per_s": 2.3, "lifetime_ps": 16, "percent_of_heat": 2.4}], "heat_capacity_weighted_anharmonic_linewidth_percent_of_frequency": 2.6, "cubic_forces_at_classical_thermal_displacements_percent_of_harmonic": 21, "four_phonon_percent_of_heat_carrying_phonons_scattering": 9, "tunnelling_percent_of_conductivity": 9}, "ground_state": {"method": "r²SCAN", "program": "dft", "energy_above_hull_meV_per_atom": 0, "magnetic_order": "none"}, "notes_on_the_results": {"notes": ["The conductivity would be 10% higher without four-phonon scattering, and 1% lower in the relaxation-time approximation.", "Our own correction for the longest sound waves, which phono3py's mesh samples poorly, gives 14% of the conductivity.", "The grains' walls are taken to scatter every phonon. The conductivity in grains includes 0.32 W/(m K) of tunnelling, which was calculated again with the walls' scattering added to the modes' widths. The values by axis within one grain include tunnelling.", "Tunnelling isn't calculated again for the mean values without four-phonon scattering and with one isotope of each element, but is held at 0.32 W/(m K).", "By the fitted force constants, the lowest optical mode at Γ is 36 cm⁻¹, moving the atoms mostly perpendicular to c, with 78% of its kinetic energy on Pb and 14% on O; and the lowest mode of the waves that double the cell, at A, is 25 cm⁻¹, moving the atoms mostly perpendicular to c, with 68% of its kinetic energy on Pb, 18% on K (12% on K2) and 14% on O. Under 40 cm⁻¹ the fit can be off by tens of cm⁻¹, and can hide a weak instability. A mode can be low because its atoms are heavy, so these shares needn't show which atom is held most loosely.", "A separate calculation of its harmonic spectrum, by frozen waves, found no imaginary mode at its own wavevectors.", "The remaining notes are on the crystal's structure and ground state.", "Learned potentials relaxed some other structures of this formula and put them higher, and DFT didn't calculate them, so one may still be lower."]}, "run_times": {"this_property": ["Drawing of randomly displaced supercells: 2 s on 4 vCPUs (AMD EPYC).", "r²SCAN single point, 50 runs: from 12 s (72 atoms, 6 k-points) to 44 s (120 atoms, 8 k-points) on 16 vCPUs (AMD EPYC), summing to 20 min.", "r²SCAN DFPT permittivity and Born charges with their ground state (24 atoms, 75 k-points, further k-points of its own for the field's response): 25 s on 16 vCPUs (AMD EPYC).", "phono3py and FourPhonon, phonon Boltzmann transport with three-phonon scattering and randomly sampled four-phonon processes, after a fit of force constants to given forces (24 atoms, 243 three-phonon q-points): 6.1 min on 16 vCPUs (AMD EPYC).", "Together these used 7.1 vCPU-hours."]}}